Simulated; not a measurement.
{"material": "amorphous SiO₂/largely crystalline HfO₂ with an oxide layer of 50% W and 50% Zr", "family": "dipole layers between amorphous silica and largely crystalline hafnia", "design": {"dopant": "W", "codopant": "Zr", "share": 50}, "added_cations_1e14_per_cm2": {"W": 3.63, "Zr": 3.63}, "method": "Learned potentials made this structure. NEP89 quenched the two films, and PET-MAD relaxed them, and then, with every mass set to 25 u, melted the middle of the stack at 5000 K, held it at 3200 K for 4.5 ps, cooled it to 1400 K in 9 ps and then to 100 K, and relaxed it. r²SCAN at 500 eV (PAW, Γ point, dipole correction) then relaxed it for up to 12 steps, towards 0.12 eV/Å. Atoms tagged 0 stayed where the potentials put them, and those tagged 2 moved as one body. The undoped stacks' and crystalline oxides' values were calculated beforehand in the DFT code, with the same PAW files. A threshold shift is the vacuum step of a blank, which is the same stack with a layer of HfO₂, less this stack's.", "check_against_measurements": "This method missed its check: for six elements, differences between mean shifts were 0.32 V off, where 0.25 was allowed and predicting no change gives 0.44. That supports a large change's direction, and not its size. The other quantities are unchecked. No measured shift was compared for W. No measured shift was compared for Zr.", "limits": "There is no silicon channel, gate metal or fixed charge, and the layer was put at the interface by hand. The potentials have no explicit long-range electrostatics. PET-MAD's energies favour large dipoles more than r²SCAN's do, so it probably exaggerates differences between layers. The slab's free faces can set its gap. The melt's height is fixed by an assumed volume for each oxide, which the added thickness mostly repeats.", "note": "This is one small glass. Its step scatters from glass to glass by 0.6 to 1.2 V, depending on the layer, so only the mean of many is a prediction. A state's shares are as the DFT code divides it among the atoms, and another division would give other shares.", "zero_of_the_shifts": "The blank only adds HfO₂ to HfO₂, which should shift nothing, yet its vacuum step lies 0.26 ± 0.05 V from that of the stack with no layer, for an unknown cause. So the zero of these shifts is unsure by about that much, and those from the blank were mostly more negative than the measured ones. This layer's mean shift is negative from the blank and positive from the stack with no layer, so the calculation doesn't show which way it moves a threshold.", "threshold_shift_of_all_cells_V": {"mean": -0.053, "standard_error": 0.065, "cells": 128, "mean_from_the_stack_with_no_layer": 0.211}, "r2SCAN": {"vacuum_step_hafnia_less_silica_eV": -0.681, "slab_gap_eV": 3.653, "highest_filled_state_shares": {"O": 0.96, "Si": 0.0, "Hf": 0.03, "Zr": 0.0, "W": 0.0}, "lowest_empty_state_shares": {"O": 0.4, "Si": 0.0, "Hf": 0.08, "Zr": 0.01, "W": 0.5}, "threshold_shift_V": -0.996, "largest_force_left_eV_per_angstrom": 0.079, "dopants": {"W": {"effective_coordination_number": 4.48, "oxygen_bond_angstrom": 1.832, "share_of_its_oxygens_on_Si": 0.1, "share_of_its_oxygens_on_Hf": 0.65}, "Zr": {"effective_coordination_number": 5.32, "oxygen_bond_angstrom": 2.073, "share_of_its_oxygens_on_Si": 0.45, "share_of_its_oxygens_on_Hf": 0.4}}, "Si_O_Si_bridges": 43, "oxygens_on_one_Si": 11, "O_O_bonds": 0}, "structure_from_the_learned_potentials": {"cell_angstrom": [10.5, 10.5, 30.0], "elements": "O O O O Si O O Si Si Si O O Si O O O O Si Si O O O O O Si Si O Si O O O O O Si Si Si O Si Si Si Si O O O O O O Si O O O O O O O O O O Si Si Si O O Si O O Si O O O Si O O O Hf O O Hf O O O Hf O O Hf O Hf Hf O O O O Hf Hf Hf O O O Hf Hf O O O O O O O Hf Hf Hf Hf O O Hf Hf O O O O Hf O O Hf Hf O Hf O Hf O O O Hf O O O O O O Hf O O O O O O Zr O W Zr O O W W Zr O O O Zr O O O O O O O O O O W O O O", "tags": "0100101111100111011011101001101010000000011100100110101000010000011011102121121212222122211211122112222222111111122211111211211212121212222212111111111111111111111111111111", "positions_angstrom": [[6.782, 2.084, 7.441], [9.683, 7.206, 12.903], [2.41, 1.189, 8.238], [6.141, 0.869, 5.201], [10.485, 8.318, 12.017], [6.708, 7.78, 6.469], [6.49, 5.098, 11.32], [10.347, 0.712, 11.447], [9.505, 4.613, 9.426], [6.542, 8.538, 11.975], [1.307, 6.226, 14.22], [4.824, 8.987, 5.322], [7.979, 6.825, 6.887], [3.747, 1.824, 16.263], [4.605, 6.16, 9.868], [10.114, 8.151, 10.428], [10.348, 5.186, 8.123], [2.449, 0.371, 9.666], [8.741, 7.462, 9.848], [9.706, 1.882, 7.843], [1.273, 0.765, 10.684], [7.528, 8.134, 10.73], [8.935, 5.912, 10.205], [5.014, 4.557, 7.638], [5.253, 0.831, 11.112], [10.426, 5.354, 6.507], [1.465, 5.712, 6.055], [0.398, 3.46, 11.864], [2.232, 9.335, 9.21], [2.702, 5.34, 8.333], [8.159, 3.672, 9.369], [10.083, 3.88, 5.951], [10.294, 4.61, 12.793], [9.359, 0.531, 8.678], [7.016, 2.098, 5.828], [4.957, 0.007, 5.929], [5.346, 5.989, 5.379], [6.513, 0.741, 8.298], [1.21, 9.049, 7.961], [5.143, 7.518, 5.989], [9.977, 2.309, 6.297], [5.291, 7.47, 12.007], [6.75, 9.981, 19.979], [0.09, 3.818, 10.317], [9.336, 6.486, 6.012], [7.905, 10.429, 8.316], [3.793, 0.582, 10.524], [2.366, 6.455, 7.206], [0.948, 1.643, 5.962], [5.916, 10.015, 11.679], [6.175, 1.261, 9.784], [7.331, 5.355, 7.077], [10.122, 9.883, 12.334], [8.602, 1.874, 5.488], [4.484, 3.606, 9.848], [1.222, 7.476, 7.751], [6.362, 3.542, 5.428], [3.753, 7.246, 6.852], [2.174, 0.802, 6.642], [5.108, 5.979, 11.416], [5.979, 4.816, 6.358], [10.334, 9.829, 8.236], [5.356, 10.391, 7.527], [4.13, 4.898, 8.954], [1.809, 9.721, 6.614], [1.525, 8.061, 12.445], [1.954, 7.962, 14.051], [3.577, 0.885, 5.821], [9.253, 0.794, 10.252], [4.18, 5.147, 12.405], [10.268, 5.913, 13.725], [8.545, 7.534, 8.207], [7.706, 5.659, 22.972], [4.738, 6.165, 16.181], [2.454, 6.778, 23.269], [2.41, 6.878, 21.031], [9.579, 9.616, 20.668], [9.456, 1.526, 23.27], [8.588, 1.94, 18.814], [7.704, 8.185, 22.78], [5.054, 9.767, 15.15], [4.204, 4.194, 24.369], [4.196, 2.938, 22.786], [5.954, 8.151, 24.732], [2.454, 1.529, 23.27], [10.169, 2.063, 12.3], [5.956, 6.777, 23.264], [4.204, 9.444, 24.367], [2.457, 5.344, 24.799], [3.249, 4.539, 17.6], [4.152, 6.409, 19.188], [0.701, 8.184, 22.783], [7.83, 8.594, 20.788], [0.846, 2.841, 20.571], [4.111, 2.689, 20.643], [5.958, 5.343, 24.793], [0.702, 2.935, 22.788], [5.952, 7.392, 21.151], [2.53, 10.438, 18.67], [5.955, 1.527, 23.269], [9.455, 2.899, 24.741], [2.452, 8.151, 24.738], [5.954, 0.091, 24.796], [2.456, 0.093, 24.797], [4.204, 0.412, 22.977], [7.704, 2.935, 22.785], [5.956, 1.928, 21.157], [3.638, 3.305, 12.943], [7.754, 2.668, 20.542], [9.054, 5.935, 19.334], [4.152, 7.977, 20.492], [2.671, 4.059, 20.338], [4.454, 9.189, 18.813], [0.704, 9.44, 24.368], [7.705, 9.439, 24.366], [9.455, 0.09, 24.797], [1.815, 6.538, 17.176], [2.384, 9.362, 20.355], [6.915, 6.156, 14.783], [6.507, 9.365, 18.12], [7.905, 4.526, 20.125], [7.705, 0.41, 22.979], [2.114, 5.65, 19.122], [5.234, 5.253, 17.886], [9.454, 8.148, 24.735], [0.612, 8.412, 20.707], [0.515, 7.14, 19.173], [7.706, 4.193, 24.366], [3.762, 1.549, 18.92], [9.454, 5.342, 24.795], [9.4, 6.969, 21.138], [0.705, 4.192, 24.372], [2.46, 1.653, 21.196], [5.954, 2.902, 24.737], [9.541, 2.054, 21.197], [0.705, 0.408, 22.978], [0.707, 5.657, 22.979], [2.453, 2.902, 24.742], [9.457, 6.776, 23.266], [4.196, 8.187, 22.783], [0.285, 4.555, 19.592], [4.204, 5.661, 22.978], [5.747, 3.568, 16.598], [7.247, 5.613, 17.569], [5.326, 3.454, 19.06], [5.551, 7.676, 14.795], [6.062, 0.831, 17.459], [9.75, 0.715, 18.08], [2.886, 5.567, 15.708], [7.83, 7.674, 19.031], [2.549, 9.645, 14.006], [3.544, 0.161, 15.07], [4.98, 2.231, 17.478], [6.451, 3.434, 10.348], [2.751, 10.138, 16.689], [8.974, 8.057, 15.967], [9.615, 6.122, 17.383], [0.274, 7.884, 17.044], [6.949, 8.518, 13.51], [3.446, 7.362, 14.466], [3.061, 3.924, 14.662], [9.314, 5.57, 14.978], [8.446, 10.007, 17.722], [10.115, 1.339, 16.551], [0.976, 8.392, 15.287], [0.578, 9.627, 18.202], [3.78, 1.418, 13.774], [5.481, 2.239, 11.912], [8.1, 6.502, 16.127], [0.887, 1.424, 19.08], [6.54, 7.989, 16.556], [1.98, 3.257, 11.992]]}, "structure_after_r2SCAN": {"cell_angstrom": [10.5, 10.5, 30.0], "elements": "O O O O Si O O Si Si Si O O Si O O O O Si Si O O O O O Si Si O Si O O O O O Si Si Si O Si Si Si Si O O O O O O Si O O O O O O O O O O Si Si Si O O Si O O Si O O O Si O O O Hf O O Hf O O O Hf O O Hf O Hf Hf O O O O Hf Hf Hf O O O Hf Hf O O O O O O O Hf Hf Hf Hf O O Hf Hf O O O O Hf O O Hf Hf O Hf O Hf O O O Hf O O O O O O Hf O O O O O O Zr O W Zr O O W W Zr O O O Zr O O O O O O O O O O W O O O", "tags": "0100101111100111011011101001101010000000011100100110101000010000011011102121121212222122211211122112222222111111122211111211211212121212222212111111111111111111111111111111", "positions_angstrom": [[6.782, 2.084, 7.441], [9.902, 7.258, 12.895], [2.41, 1.189, 8.238], [6.141, 0.869, 5.201], [10.642, 8.388, 11.991], [6.708, 7.78, 6.469], [6.534, 5.171, 11.23], [10.375, 0.767, 11.435], [9.561, 4.64, 9.465], [6.624, 8.617, 11.894], [1.586, 6.383, 14.151], [4.824, 8.987, 5.322], [7.979, 6.825, 6.887], [4.152, 1.893, 16.326], [4.6, 6.19, 9.827], [10.218, 8.174, 10.411], [10.348, 5.186, 8.123], [2.466, 0.381, 9.666], [8.827, 7.5, 9.84], [9.706, 1.882, 7.843], [1.284, 0.818, 10.648], [7.627, 8.234, 10.668], [9.001, 5.954, 10.224], [5.014, 4.557, 7.638], [5.269, 0.887, 11.102], [10.426, 5.354, 6.507], [1.465, 5.712, 6.055], [0.514, 3.499, 11.887], [2.241, 9.345, 9.206], [2.702, 5.34, 8.333], [8.234, 3.684, 9.408], [10.083, 3.88, 5.951], [10.514, 4.669, 12.851], [9.359, 0.531, 8.678], [7.016, 2.098, 5.828], [4.957, 0.007, 5.929], [5.346, 5.989, 5.379], [6.513, 0.741, 8.298], [1.21, 9.049, 7.961], [5.143, 7.518, 5.989], [9.977, 2.309, 6.297], [5.388, 7.553, 11.887], [7.219, 10.301, 19.909], [0.186, 3.893, 10.35], [9.336, 6.486, 6.012], [7.905, 10.429, 8.316], [3.804, 0.61, 10.532], [2.366, 6.455, 7.206], [0.948, 1.643, 5.962], [5.963, 10.082, 11.644], [6.159, 1.296, 9.754], [7.331, 5.355, 7.077], [10.197, 9.929, 12.314], [8.602, 1.874, 5.488], [4.501, 3.623, 9.853], [1.222, 7.476, 7.751], [6.362, 3.542, 5.428], [3.753, 7.246, 6.852], [2.174, 0.802, 6.642], [5.159, 6.055, 11.36], [5.979, 4.816, 6.358], [10.334, 9.829, 8.236], [5.356, 10.391, 7.527], [4.13, 4.898, 8.954], [1.809, 9.721, 6.614], [1.708, 8.233, 12.382], [2.225, 8.114, 13.968], [3.577, 0.885, 5.821], [9.261, 0.813, 10.253], [4.257, 5.241, 12.387], [10.54, 6.006, 13.734], [8.545, 7.534, 8.207], [8.21, 6.038, 22.931], [5.073, 6.292, 16.051], [2.958, 7.157, 23.228], [2.893, 7.24, 20.98], [10.045, 9.96, 20.644], [9.96, 1.905, 23.229], [9.109, 2.28, 18.765], [8.207, 8.564, 22.739], [5.36, 9.932, 15.155], [4.708, 4.573, 24.328], [4.7, 3.317, 22.744], [6.458, 8.53, 24.69], [2.957, 1.908, 23.229], [10.221, 2.124, 12.287], [6.46, 7.156, 23.222], [4.707, 9.822, 24.325], [2.96, 5.723, 24.757], [3.607, 4.831, 17.588], [4.61, 6.735, 19.108], [1.205, 8.563, 22.741], [8.302, 8.932, 20.737], [1.344, 3.172, 20.535], [4.6, 3.041, 20.602], [6.461, 5.721, 24.751], [1.206, 3.314, 22.746], [6.437, 7.734, 21.094], [2.995, 10.757, 18.623], [6.459, 1.906, 23.227], [9.959, 3.278, 24.699], [2.956, 8.53, 24.697], [6.458, 0.47, 24.754], [2.959, 0.472, 24.755], [4.708, 0.791, 22.935], [8.208, 3.314, 22.743], [6.453, 2.285, 21.114], [3.726, 3.424, 12.995], [8.257, 2.99, 20.505], [9.554, 6.244, 19.344], [4.639, 8.305, 20.416], [3.151, 4.405, 20.3], [4.933, 9.497, 18.741], [1.208, 9.819, 24.326], [8.209, 9.818, 24.324], [9.959, 0.468, 24.756], [2.194, 6.843, 17.117], [2.872, 9.716, 20.3], [7.302, 6.392, 14.78], [7.013, 9.653, 18.057], [8.389, 4.849, 20.119], [8.209, 0.789, 22.937], [2.558, 5.987, 19.087], [5.606, 5.517, 17.81], [9.957, 8.527, 24.694], [1.088, 8.775, 20.655], [0.979, 7.478, 19.135], [8.21, 4.572, 24.324], [4.276, 1.818, 18.931], [9.957, 5.721, 24.753], [9.897, 7.322, 21.103], [1.209, 4.57, 24.33], [2.957, 2.01, 21.158], [6.457, 3.281, 24.695], [10.049, 2.391, 21.156], [1.209, 0.787, 22.936], [1.21, 6.036, 22.937], [2.957, 3.281, 24.701], [9.96, 7.155, 23.224], [4.7, 8.566, 22.741], [0.758, 4.892, 19.567], [4.707, 6.04, 22.936], [6.075, 3.804, 16.492], [7.621, 5.84, 17.56], [5.781, 3.752, 18.971], [5.852, 7.854, 14.843], [6.589, 1.121, 17.384], [10.246, 1.039, 18.029], [3.167, 5.762, 15.671], [8.325, 8.003, 18.976], [2.894, 9.767, 13.916], [3.814, 0.27, 15.063], [5.427, 2.455, 17.437], [6.485, 3.472, 10.339], [3.016, 10.231, 16.644], [9.299, 8.293, 15.953], [10.033, 6.424, 17.386], [0.644, 8.196, 17.018], [7.1, 8.605, 13.405], [3.719, 7.51, 14.414], [3.154, 4.051, 14.705], [9.669, 5.696, 15.05], [8.945, 10.332, 17.654], [10.65, 1.64, 16.497], [1.251, 8.576, 15.194], [1.005, 9.936, 18.238], [4.019, 1.584, 13.832], [5.538, 2.299, 11.879], [8.472, 6.717, 16.131], [1.4, 1.754, 19.028], [6.863, 8.185, 16.582], [2.088, 3.232, 12.021]]}, "run_times": ["melt and quench of 2 cells with the learned potential PET-MAD, 64 runs (172 atoms): 2,809 to 6,011 s each on 4 vCPUs (AMD EPYC, Intel Xeon).", "r²SCAN relaxation, 128 runs (172 atoms): 131 to 934 s each on 16 vCPUs (AMD EPYC, Intel Xeon).", "HSE06 single point, 4 runs (172 atoms): 763 to 1,164 s each on 16 vCPUs (Intel Xeon)."]}